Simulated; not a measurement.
{"formula": "GdAg2CrO4", "space_group": "P-3m1", "property": "Mössbauer parameters", "of": {"nucleus": "155Gd"}, "method": {"name": "r²SCAN", "program": "dft", "known_error": "In our tests its isomer shifts missed 17 measured ones by 0.02 mm/s on average, of a range of 0.7."}, "notes": ["The parameters are for atoms at rest. Velocities are for the γ ray of 86.5 keV. They are calculated without the U, on the structure and in the magnetic order that r²SCAN+U gave. The coupling is eQVzz, for the ground level's tabulated quadrupole moment Q of +1270 mb (Stone, IAEA, INDC(NDS)-0833, 2021).", "The isomer shift is against a source in SmPd₃, from the density at the nucleus by a straight line that is fitted to the measured shifts of 17 sites. Thirteen of those sites are in closely related silicides, and none is in an oxide. In our tests on three metals, Vzz was 0.4 to 1.6 times the measured one.", "Spin–orbit coupling is left out, which can move the gradients at and beside Gd. In our tests it moved some heavy elements' by next to nothing, and Bi's in Bi₂Se₃ by over half.", "The gradients are those of the magnetic state, whose order, uneven filling of the orbitals or slight distortion can give a site a gradient or an asymmetry that the structure's symmetry forbids.", "The remaining notes are on the crystal's structure and ground state.", "In our tests on oxides, the gap in r²SCAN with a U missed measured ones by 0.5 eV on average, and was about as often too wide as too narrow.", "r²SCAN+U can choose the wrong magnetic order, or give one to a crystal that really has none."], "caution": "The crystal's structure or ground state is in some doubt; see the notes after the results.", "structure": {"cell": {"a": 3.292, "c": 12.442}, "sites": [["Ag", "2d", "1/3", "2/3", 0.2628], ["Gd", "1a", 0, 0, 0], ["Cr", "1b", 0, 0, 0.5], ["O", "2d", "1/3", "2/3", 0.0966], ["O", "2d", "1/3", "2/3", 0.4295]], "relaxed_in": "r²SCAN+U (U = 1 eV on Cr)", "starting_structure": "a calculated one from the Open Quantum Materials Database"}, "values": {"sites": {"Gd": {"isomer_shift_mm_per_s": 0.4, "quadrupole_coupling_mm_per_s": 1.93, "Vzz_1e21_V_per_m2": 4.39, "asymmetry": 0, "Vzz_axis": "along c"}}}, "ground_state": {"method": "r²SCAN+U", "program": "dft", "energy_above_hull_meV_per_atom": 177, "magnetic_order": "ferromagnetic", "kind_of_order_is_decided_in_this_method": false}, "notes_on_the_results": {"notes": ["No hyperfine field is given, since in our tests at Eu and Gd its contact part was 3 to 8 times the whole measured field.", "The remaining notes are on the crystal's structure and ground state.", "The magnetic order is undecided, since the lowest states are too close to rank with confidence.", "The gap depends on the order: in r²SCAN+U and on the same k-points, another state, with opposed spins and no net moment, has a gap that is 0.09 eV wider."]}, "run_times": {"this_property": ["r²SCAN single point, 2 runs (8 atoms, spin-polarised): 12 s (363 k-points) and 13 s (98 k-points) on 4 vCPUs (Intel Xeon).", "r²SCAN single point with electric field gradients (8 atoms, 363 k-points, spin-polarised): 27 s on 4 vCPUs (Intel Xeon).", "Together these used 3.5 vCPU-minutes."]}}